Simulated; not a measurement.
{"formula": "GdSi", "space_group": "Pnma", "property": "relaxed structure and ground state", "method": {"name": "PBE+D3", "program": "dft", "in_general": "The crystal is relaxed with density functional theory in a plane-wave PAW code, using PBE+D3, with spin. That is PBE, a GGA functional, with the D3(BJ) correction for dispersion forces. DFT starts from a learned potential's guess (PET-MAD or PET-OMat) where that lies near the starting structure, and from the starting structure too where the guess goes far. A few collinear magnetic orders are tried wherever a moment survives, and the relaxation keeps the starting symmetry unless such an order lowers it. All this is at 0 K, for perfectly ordered crystals, without zero-point energy, spin–orbit coupling or a Hubbard U."}, "values": {"volume_Å3_per_atom": 21.47, "density_g_per_cm3": 7.17, "formation_energy_eV_per_atom": -0.882, "band_gap_eV": 0.0, "magnetic_order": "antiferromagnetic", "net_spin_moment_μB_per_formula_unit": 0.0, "largest_atomic_spin_moment_μB": 7.04}, "structure": {"cell": {"a": 7.916, "b": 3.816, "c": 5.686}, "sites": [["Gd", "4c", 0.179, 0.25, 0.1137], ["Si", "4c", 0.0371, 0.25, 0.6268]], "relaxed_in": "PBE+D3", "starting_structure": "a measured one from the Crystallography Open Database", "before_relaxation": {"space_group": "Pnma", "cell": {"a": 7.973, "b": 3.858, "c": 5.753}, "sites": [["Gd", "4c", 0.1791, 0.25, 0.1143], ["Si", "4c", 0.0371, 0.25, 0.6269]]}}, "measured": ["Measured at an unlisted temperature: a = 7.973 Å, b = 3.858 Å and c = 5.753 Å (Nagaki and Simon, Acta Crystallographica C, 1990; COD 9007791). The relaxed volume is 2.9% smaller. In the measured cell, the relaxed fractional coordinates put every atom within 0.01 Å of its measured place."], "notes_on_the_results": {"notes": ["Relaxed GdSi: space group Pnma, 8 atoms in the primitive cell, 21.47 Å³ per atom, 7.17 g/cm³", "Neighbours: Gd has 7 Si at 2.95 to 3.15 Å and 8 Gd (4 at 3.60, 2 at 3.65 and 2 at 3.82 Å). Si has 2 Si at 2.46 Å (102° apart) and 7 Gd at 2.95 to 3.15 Å.", "Formation energy: −0.882 eV per atom, from hcp Gd (space group P6_3/mmc, antiferromagnetic in PBE+D3, unlike the real metal) and Si (space group Fd-3m).", "Magnetism: antiferromagnetic, with no net moment. Spins are opposed in half of the Gd–Gd pairs at 3.60 Å and in half at 3.65 Å. The moments within atomic spheres, whose radii are about 0.4 of each atom's shortest bond and so grow with it, are Gd ±7.04 μB.", "This is the lowest state found from 13 collinear starts. On the structure relaxed from parallel spins, rougher runs with fewer k-points give the states these energies in meV per Gd, by the share of Gd–Gd pairs that are opposed: this order (half at 3.60 Å, half at 3.65 Å, all at 4.24 Å, none at 5.68 Å and 1/3 at 5.71 Å), −7.9; half at 3.60 Å, half at 3.65 Å, none at 4.24 Å, none at 5.68 Å and 2/3 at 5.71 Å, −5.2; half at 3.60 Å, half at 3.65 Å, half at 4.24 Å, none at 5.68 Å and half at 5.71 Å, −3.3; parallel, 0; all at 3.60 Å, none at 3.65 Å, all at 4.24 Å, none at 5.68 Å and all at 5.71 Å, +10.7. With each relaxed and with the full k-points, this state lies 6.0 meV per Gd below parallel spins. The list leaves out further states, from 0.0 up.", "Band gap (PBE+D3): none, so it is a metal. The density of states at the Fermi level, averaged over about 0.1 eV, is 0.44 per eV per atom."]}, "run_times": {"this_calculation": ["PBE+D3 single point, 11 runs (8 atoms, spin-polarised): from 7 s (48 k-points) to 35 s (560 k-points) on 4 vCPUs (Intel Xeon), summing to 2.7 min.", "PBE+D3 single point, 10 runs (16 atoms, spin-polarised): from 5 s (90 k-points, light settings) to 16 s (280 k-points) on 16 vCPUs (AMD EPYC), summing to 79 s.", "PBE+D3 relaxation, 2 runs (spin-polarised): 9 s (8 atoms, 210 k-points, 6 steps) and 33 s (16 atoms, 120 k-points, 5 steps) on 16 vCPUs.", "PBE+D3 single point with band energies (16 atoms, 280 k-points, bands at 172 k-points, spin-polarised): 48 s on 16 vCPUs (Intel Xeon).", "s-dftd3, D3 dispersion energies at several volumes (8 atoms): 2 s on 4 vCPUs (Intel Xeon).", "Together these used 56 vCPU-minutes."]}}